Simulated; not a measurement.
{"formula": "SrAg2Zn9", "space_group": "R-3m", "property": "electric field gradients and quadrupole couplings", "method": {"name": "r²SCAN", "program": "dft", "known_error": "In our tests on 74 crystals, 83 quadrupole couplings of various elements lay typically 10% from the measured ones, and within 25% four times in five, though small ones can be far off."}, "notes": ["The gradients are for atoms at rest. Vzz is the tensor's principal value of largest size. A coupling is the size of eQVzz/h, for the isotope's tabulated quadrupole moment Q (Stone, IAEA, INDC(NDS)-0833, 2021). A site's number counts its element's sites in the structure's order."], "caution": "Some of these results are doubtful; see the notes after them.", "structure": {"cell": {"a": 5.232, "c": 24.867}, "sites": [["Sr", "3a", 0, 0, 0], ["Ag", "6c", 0, 0, 0.1405], ["Zn", "3b", 0, 0, 0.5], ["Zn", "6c", 0, 0, 0.3335], ["Zn", "18h", 0.1635, 0.8365, 0.2456]], "relaxed_in": "r²SCAN", "starting_structure": "a calculated one from the Alexandria database"}, "values": {"sites": {"Sr": {"Vzz_1e21_V_per_m2": 1.38, "asymmetry": 0.0, "isotope": "87Sr", "quadrupole_coupling_size_MHz": 10.2, "highest_NQR_line_MHz": 1.69}, "Ag": {"Vzz_1e21_V_per_m2": -0.11, "asymmetry": 0.0}, "Zn1": {"Vzz_1e21_V_per_m2": -5.9, "asymmetry": 0.0, "Vzz_axis": "along c", "isotope": "67Zn", "quadrupole_coupling_size_MHz": 17.4, "highest_NQR_line_MHz": 5.22}, "Zn2": {"Vzz_1e21_V_per_m2": -2.21, "asymmetry": 0.0, "Vzz_axis": "along c", "isotope": "67Zn", "quadrupole_coupling_size_MHz": 6.52, "highest_NQR_line_MHz": 1.96}, "Zn3": {"Vzz_1e21_V_per_m2": -1.77, "asymmetry": 0.48, "Vzz_axis": "at 26° to its shortest bond (to Zn)", "isotope": "67Zn", "quadrupole_coupling_size_MHz": 5.22, "highest_NQR_line_MHz": 1.5}}}, "ground_state": {"method": "r²SCAN", "program": "dft", "energy_above_hull_meV_per_atom": 76, "magnetic_order": "none"}, "notes_on_the_results": {"notes": ["At Sr and Ag, a coarser mesh of k-points may change the gradient by up to a quarter, or by 0.04 × 10²¹ V/m² where it is small."]}, "run_times": {"this_property": ["r²SCAN single point with electric field gradients (12 atoms, 1,323 k-points): 16 s on 16 vCPUs (Intel Xeon).", "r²SCAN single point with electric field gradients (12 atoms, 500 k-points): 16 s on 4 vCPUs (AMD EPYC).", "Together these used 5.3 vCPU-minutes."]}}